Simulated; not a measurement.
{"formula": "Cu2GeS3", "space_group": "Cc", "property": "relaxed structure and ground state", "method": {"name": "optB88-vdW", "program": "VASP 6.6.1", "in_general": "The crystal is relaxed with density functional theory in VASP, a plane-wave PAW code, using optB88-vdW, a nonlocal van der Waals functional, with spin. DFT starts from a learned potential's guess (PET-MAD or PET-OMat) where that lies near the starting structure, and from the starting structure too where the guess goes far. A few collinear magnetic orders are tried wherever a moment survives, and the relaxation keeps the starting symmetry unless such an order lowers it. All this is at 0 K, for perfectly ordered crystals, without zero-point energy, spin–orbit coupling or a Hubbard U. VASP gives the energies, forces and stresses, and our own optimiser moves the atoms and the cell, with the stress corrected for the finite cutoff."}, "values": {"volume_Å3_per_atom": 18.94, "density_g_per_cm3": 4.32, "formation_energy_eV_per_atom": -0.379, "band_gap_eV": 0.09, "least_direct_gap_eV": 0.13, "magnetic_order": "none"}, "structure": {"cell": {"a": 6.495, "b": 11.332, "c": 6.536, "beta": 109.07}, "sites": [["Cu", "4a", 0, 0.084, 0], ["Cu", "4a", 0.0083, 0.2515, 0.4998], ["Ge", "4a", 0.0219, 0.4124, 0.0183], ["S", "4a", 0.3808, 0.0832, 0.1318], ["S", "4a", 0.3838, 0.2481, 0.628], ["S", "4a", 0.3879, 0.4152, 0.1259]], "relaxed_in": "optB88-vdW", "starting_structure": "a calculated one from the Materials Project", "before_relaxation": {"space_group": "Cc", "cell": {"a": 6.418, "b": 11.203, "c": 6.44, "beta": 109.07}, "sites": [["Cu", "4a", 0, 0.085, 0], ["Cu", "4a", 0.0053, 0.2519, 0.5002], ["Ge", "4a", 0.0206, 0.4126, 0.0192], ["S", "4a", 0.3801, 0.0823, 0.1335], ["S", "4a", 0.3818, 0.2471, 0.6272], ["S", "4a", 0.3846, 0.4156, 0.1247]]}}, "notes_on_the_results": {"notes": ["Relaxed Cu₂GeS₃: space group Cc, 12 atoms in the primitive cell, 18.94 Å³ per atom, 4.32 g/cm³", "Neighbours: Cu1 has 4 S at 2.29 to 2.34 Å [CuS₄ tetrahedron]. Cu2 has 4 S (2 at 2.30, 1 at 2.31 and 1 at 2.32 Å) [CuS₄ tetrahedron]. Ge has 4 S (2 at 2.25, 1 at 2.36 and 1 at 2.39 Å) [GeS₄ tetrahedron, angles 105 to 114°]. S1 has 2 Cu at 2.32 and 2.34 Å and 2 Ge at 2.36 and 2.39 Å. S2 has 1 Ge at 2.25 Å and 3 Cu (2 at 2.30 and 1 at 2.31 Å). S3 has 1 Ge at 2.25 Å and 3 Cu (1 at 2.29, 1 at 2.30 and 1 at 2.31 Å). The shortest Cu–Ge distance is 3.63 Å, Cu–Cu 3.70 Å and Ge–Ge 3.82 Å.", "Formation energy: −0.379 eV per atom, from fcc Cu (space group Fm-3m), Ge (space group Fd-3m) and orthorhombic S₈ (space group Fddd).", "Magnetism: no moments survive from a start with parallel spins.", "Band gap (optB88-vdW): 0.09 eV, indirect, from a point near k = (0.06, 0.05, 0) to Γ. At their nearest, the two edges' k-points lie 0.06 Å⁻¹ apart. The least direct gap is 0.13 eV, at a point near k = (0.02, 0, 0). Here k is in the reciprocal axes of the conventional cell."]}, "run_times": {"this_calculation": ["VASP, optB88-vdW single point, 3 runs (12 atoms): from 61 s (3×3×3 k-mesh, spin-polarised, light settings) to 2.4 min (128 k-points) on 16 vCPUs, summing to 4.6 min.", "The learned potential PET-OMat, finite-difference Hessian to precondition DFT's relaxation (12 atoms): 10 s on 4 vCPUs (AMD EPYC).", "VASP, optB88-vdW relaxation (12 atoms, 36 k-points, 3 steps): 2.8 min on 16 vCPUs (AMD EPYC).", "VASP, optB88-vdW single point with band energies (12 atoms, 100 k-points, bands at 256 k-points): 5.6 min on 16 vCPUs (Intel Xeon).", "Together these used 3.5 vCPU-hours."]}}